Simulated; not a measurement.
{"formula": "Sc3ZnGa3", "space_group": "C2/m", "property": "magnetic ground state among collinear orders", "method": {"name": "r²SCAN", "program": "dft", "known_error": "On metals with no moment on V to Ni or in an f shell in our tests, it told rightly whether a magnet has a net moment or is an antiferromagnet in 4 of 7, gave moments to 7 of 18 that have no magnetic order, and made weak magnets' moments several times too large. Its competing phases and elements may have used any of our builds. Put on one zero, their energies agreed within 0.13 meV per atom in nine of ten, but about one magnetic run in fifty ended in another state."}, "notes": ["The moments are spins alone, and a site's is that within a sphere whose radius is about 0.4 of its atom's shortest bond.", "A label such as Sc1 counts that element's sites, in the structure's order.", "The polarisation is averaged over about 0.1 eV."], "caution": "Some of these results are doubtful; see the notes after them.", "values": {"magnetic_order": "ferromagnetic", "kind_of_order_is_decided_in_this_method": true, "net_moment_μB_per_formula_unit": 0.6, "magnetisation_T": 0.053, "site_moments_μB": {"Sc1": 0.07, "Sc2": 0.11, "Sc3": 0.13}, "spin_polarisation_at_fermi_level_percent": 16, "list_of_orders": [{"order": "parallel spins", "energy_meV_per_magnetic_atom": 0}, {"order": "no moments", "energy_meV_per_magnetic_atom": 4.8}]}, "structure": {"cell": {"a": 10.138, "b": 4.14, "c": 13.315, "beta": 109.53}, "sites": [["Sc", "4i", 0.0317, 0, 0.3791], ["Sc", "4i", 0.1012, 0, 0.9216], ["Sc", "4i", 0.2357, 0, 0.2206], ["Zn", "4i", 0.2589, 0, 0.6076], ["Ga", "4i", 0.3715, 0, 0.4506], ["Ga", "4i", 0.3842, 0, 0.9258], ["Ga", "4i", 0.4755, 0, 0.7689]], "relaxed_in": "r²SCAN", "starting_structure": "a calculated one from the Alexandria database"}, "ground_state": {"method": "r²SCAN", "program": "dft", "energy_above_hull_meV_per_atom": 25}, "notes_on_the_results": {"notes": ["By their coarse meshes of k-points, the list's energies can be several meV off.", "DFT often gives a metal weak moments that the real one lacks, so this one's may not be real.", "This is the lowest state found from eight collinear starts. The list's distances and energies, per Sc, are from rougher runs with fewer k-points, on the structure relaxed from parallel spins. With the two compared states relaxed and with the full k-points, the best other state lies 4.3 meV per Sc higher."]}}